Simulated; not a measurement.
{"formula": "Ba2Ru3O9(OH)", "space_group": "P2_12_12_1", "property": "band gap", "method": {"name": "HSE06, without phonons or spin–orbit coupling", "program": "dft", "known_error": "In our one test on a magnet of a 4d or 5d metal HSE06's gap was about 2 eV wider than the measured one, and in 44 magnetic insulators of 3d metals it missed by 0.7 eV on average."}, "notes": ["The least direct gap is taken within one spin.", "HSE06's band edges were sought on its k-mesh, at points where the ground state's bands lie at or near their edges, and where its own levels pointed to a narrower gap. So a place that symmetry doesn't fix is usually taken from those bands, and is only rough.", "Coordinates of k are in the reciprocal axes of the conventional cell.", "The remaining notes are on the crystal's structure and ground state.", "r²SCAN can choose the wrong magnetic order, or give one to a crystal that really has none."], "caution": "Some of these results are doubtful; see the notes after them.", "values": {"band_gap_eV": 1.68, "gap_type": "indirect", "valence_top_at": "near k = (0.39, 0.33, 0.11)", "conduction_bottom_at": "zone-boundary point k = (0, 0.5, 0)", "least_direct_gap_eV": 1.74, "least_direct_gap_at": "zone-boundary point k = (0, 0.5, 0)"}, "structure": {"cell": {"a": 7.066, "b": 9.896, "c": 12.26}, "sites": [["Ba", "4a", 0.2222, 0.1298, 0.3885], ["Ba", "4a", 0.2276, 0.667, 0.6032], ["Ru", "4a", 0.0643, 0.0108, 0.6501], ["Ru", "4a", 0.0726, 0.4946, 0.3373], ["Ru", "4a", 0.246, 0.2594, 0.7471], ["O", "4a", 0.0075, 0.353, 0.7697], ["O", "4a", 0.0022, 0.8246, 0.2278], ["O", "4a", 0.0324, 0.9433, 0.5139], ["O", "4a", 0.0389, 0.4408, 0.4947], ["O", "4a", 0.131, 0.0998, 0.7999], ["O", "4a", 0.1317, 0.5703, 0.1933], ["O", "4a", 0.1646, 0.189, 0.607], ["O", "4a", 0.1671, 0.6704, 0.3866], ["O", "4a", 0.1783, 0.0644, 0.1596], ["O", "4a", 0.1823, 0.593, 0.841], ["H", "4a", 0.1384, 0.3809, 0.5195]], "relaxed_in": "r²SCAN", "starting_structure": "a calculated one from the Materials Project"}, "ground_state": {"method": "r²SCAN", "program": "dft", "energy_above_hull_meV_per_atom": 0, "band_gap_eV": 0.56, "magnetic_order": "ferrimagnetic"}, "notes_on_the_results": {"notes": ["Both edges belong to the minority spin.", "HSE06 can hold up moments and open a false gap in a compound of a 4d or 5d metal that is really a metal, as many ruthenates and molybdates are.", "The remaining notes are on the crystal's structure and ground state.", "The ground state leaves out spin–orbit coupling, which is strong on Ru, and can change or remove the moments, and with them the order and any gap."]}, "run_times": {"this_property": ["HSE06 single point with band energies (64 atoms, 8 k-points, bands at 5 k-points, spin-polarised): 4.6 min on 32 vCPUs (Intel Xeon)."]}}